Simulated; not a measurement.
{"formula": "CsAuS", "space_group": "Cmcm", "property": "band gap", "method": {"name": "HSE06, without phonons or spin–orbit coupling, but for the values that name the coupling", "program": "dft", "known_error": "In our tests on 150 semiconductors to which it gave 1 to 4 eV, HSE06 missed the measured gap by 0.3 eV on average, and was up to about 1 eV too narrow in ionic ones."}, "notes": ["HSE06's band edges were sought on its k-mesh, at points where the ground state's bands lie at or near their edges, and where its own levels pointed to a narrower gap. So a place that symmetry doesn't fix is usually taken from those bands, and is only rough.", "The change that spin–orbit coupling makes to the gap is from HSE06 made self-consistent with it.", "In our tests on 16 gaps under 4 eV, HSE06 with the coupling was 0.2 eV narrower than measured on average, and it can be 1 eV narrower in an ionic crystal.", "Coordinates of k are in the reciprocal axes of the conventional cell."], "caution": "The crystal's structure or ground state is in some doubt; see the notes after the results.", "structure": {"cell": {"a": 6.92, "b": 8.431, "c": 6.633}, "sites": [["Cs", "4c", 0, 0.377, 0.25], ["Au", "4a", 0, 0, 0], ["S", "4c", 0, 0.8076, 0.25]], "relaxed_in": "r²SCAN+rVV10", "starting_structure": "a calculated one from the Materials Project"}, "values": {"band_gap_eV": 2.72, "gap_type": "indirect", "valence_top_at": "zone-boundary point k = (0, 1, 0)", "conduction_bottom_at": "Γ", "least_direct_gap_eV": 2.97, "least_direct_gap_at": "near k = (0, 0.07, 0)", "band_gap_with_spin_orbit_eV": 2.58, "least_direct_gap_with_spin_orbit_eV": 2.82}, "ground_state": {"method": "r²SCAN+rVV10", "program": "dft", "energy_above_hull_meV_per_atom": 0, "band_gap_eV": 2.12, "band_gap_with_spin_orbit_eV": 1.97, "magnetic_order": "none"}, "notes_on_the_results": {"notes": ["The remaining notes are on the crystal's structure and ground state.", "Learned potentials relaxed some other structures of this formula and put them higher, and DFT didn't calculate them, so one may still be lower."]}, "run_times": {"this_property": ["HSE06 single point with band energies, 2 runs (6 atoms, bands at 2 k-points): 11 s (3×3×3 k-mesh) and 15 s (64 k-points) on 16 vCPUs (AMD EPYC).", "HSE06+SOC single point with band energies (6 atoms, 3×3×3 k-mesh, bands at 2 k-points): 50 s on 16 vCPUs (AMD EPYC).", "Together these used 20 vCPU-minutes."]}}